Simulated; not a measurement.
{"formula": "Mg3BiSb", "space_group": "P3m1", "property": "effective masses", "method": {"name": "r²SCAN+rVV10 without spin–orbit coupling or phonons, as the bare bands' conductivity masses, averaged over each edge's carriers at 300 K", "program": "The DFT code and BoltzTraP2 26.3.1", "known_error": "In our tests on two lead chalcogenides, of whose gaps spin–orbit coupling takes much, masses without it were about four times the measured ones or more."}, "notes": ["A carrier's mass is the harmonic mean over directions.", "The distance to the next band is the least at one k-point, among the states within 0.1 eV of the edge.", "Coordinates of k are in the reciprocal axes of the conventional cell.", "The remaining notes are on the crystal's structure and ground state.", "The ground state's two gaps alone don't show whether spin–orbit coupling has inverted the bands.", "Without spin–orbit coupling, the gap in r²SCAN+rVV10 of a compound of Pb, Bi or Po can be far wider than the real one, as it is in PbTe and Bi₂Te₃.", "With spin–orbit coupling a gap in r²SCAN+rVV10 is usually too narrow, unless the bands are inverted, so it needn't be nearer the real one than the gap without."], "caution": "Some of these results are doubtful; see the notes after them.", "structure": {"cell": {"a": 4.599, "c": 7.295}, "sites": [["Mg", "1a", 0, 0, 0], ["Mg", "1b", "1/3", "2/3", 0.2624], ["Mg", "1c", "2/3", "1/3", 0.6403], ["Bi", "1a", 0, 0, 0.412], ["Sb", "1b", "1/3", "2/3", 0.8627]], "relaxed_in": "r²SCAN+rVV10", "starting_structure": "a calculated one from the Materials Project"}, "values": {"electron_mass_mₑ": 0.2, "electron_masses_by_direction_mₑ": {"in the ab plane": 0.21, "along c": 0.18}, "electron_density_of_states_mass_mₑ": 0.73, "effective_density_of_conduction_states_at_300_K_per_cm3": 1.6e+19, "conduction_bottom_at": "near k = (0.43, 0, 0.35)", "distance_to_the_next_conduction_band_eV": 0.96, "hole_mass_mₑ": 0.26, "hole_masses_by_direction_mₑ": {"in the ab plane": 1.1, "along c": 0.1}, "hole_density_of_states_mass_mₑ": 0.54, "effective_density_of_valence_states_at_300_K_per_cm3": 9.9e+18, "valence_top_at": "Γ", "distance_to_the_next_valence_band_eV": 0.22}, "ground_state": {"method": "r²SCAN+rVV10", "program": "dft", "energy_above_hull_meV_per_atom": 6, "magnetic_order": "none"}, "notes_on_the_results": {"notes": ["Spin–orbit coupling, which is left out, takes much of HSE06's gap, so the real masses may be far from these, and even several times lighter.", "With spin–orbit coupling HSE06 leaves little or no gap, so the real crystal may be a semimetal without these band edges."]}, "run_times": {"this_property": ["r²SCAN+rVV10 single point with band energies, 2 runs (5 atoms, 240 k-points): 7 s (bands at 1 k-point) and 13 s (bands at 54 k-points) on 4 vCPUs (AMD EPYC).", "r²SCAN+rVV10 single point with band energies, 5 runs (5 atoms, 240 k-points): from 6 s (bands at 253 k-points) to 11 s (bands at 320 k-points) on 16 vCPUs (AMD EPYC), summing to 41 s.", "BoltzTraP2, band interpolation and Boltzmann transport (5 atoms, 4 bands, 773 irreducible k-points): 39 s on 4 vCPUs (AMD EPYC).", "Together these used 15 vCPU-minutes."]}}